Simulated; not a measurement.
{"formula": "AsSe", "space_group": "P-3m1", "property": "electric field gradients and quadrupole couplings", "method": {"name": "r²SCAN+rVV10", "program": "dft", "known_error": "These runs use's own PAW data, which differ from the ground state's."}, "notes": ["The gradients are for atoms at rest. Vzz is the tensor's principal value of largest size. A coupling is the size of eQVzz/h, for the isotope's tabulated quadrupole moment Q (Stone, IAEA, INDC(NDS)-0833, 2021). A site's number counts its element's sites in the structure's order."], "caution": "Some of these results are doubtful; see the notes after them.", "structure": {"cell": {"a": 3.76, "c": 22.544}, "sites": [["As", "2c", 0, 0, 0.1303], ["As", "2d", "1/3", "2/3", 0.2856], ["As", "2d", "1/3", "2/3", 0.529], ["Se", "2c", 0, 0, 0.3504], ["Se", "2d", "1/3", "2/3", 0.0658], ["Se", "2d", "1/3", "2/3", 0.7918]], "relaxed_in": "r²SCAN+rVV10", "starting_structure": "a guess, made by putting other elements into a known structure and scaling its cell"}, "values": {"sites": {"As1": {"Vzz_1e21_V_per_m2": 0.22, "asymmetry": 0.0, "Vzz_axis": "along c", "isotope": "75As", "quadrupole_coupling_size_MHz": 1.64, "highest_NQR_line_MHz": 0.822}, "As2": {"Vzz_1e21_V_per_m2": 0.56, "asymmetry": 0.0, "Vzz_axis": "along c", "isotope": "75As", "quadrupole_coupling_size_MHz": 4.19, "highest_NQR_line_MHz": 2.09}, "As3": {"Vzz_1e21_V_per_m2": -8.13, "asymmetry": 0.0, "Vzz_axis": "along c", "isotope": "75As", "quadrupole_coupling_size_MHz": 61.1, "highest_NQR_line_MHz": 30.6}, "Se1": {"Vzz_1e21_V_per_m2": -3.25, "asymmetry": 0.0}, "Se2": {"Vzz_1e21_V_per_m2": -5.63, "asymmetry": 0.0}, "Se3": {"Vzz_1e21_V_per_m2": 9.67, "asymmetry": 0.0}}}, "ground_state": {"method": "r²SCAN+rVV10", "program": "dft", "energy_above_hull_meV_per_atom": 35, "magnetic_order": "none"}, "notes_on_the_results": {"notes": ["By Löwdin's projections in the DFT code, As1's p orbital along the axis of Vzz holds 0.91 electrons, and the two across it 0.92 each on average; As2's p orbital along the axis of Vzz holds 0.92 electrons, and the two across it 0.92 each on average; As3's p orbital along the axis of Vzz holds 1.16 electrons, and the two across it 0.99 each on average. These counts move charge from anions to cations, so they compare only between sites with like neighbours, and to about 0.03 electron. In our tests an imbalance of under 0.2 electron followed the gradient poorly.", "At Se1, Se2 and Se3, a coarser mesh of k-points may change the gradient by up to a quarter, or by 0.04 × 10²¹ V/m² where it is small.", "The remaining notes are on the crystal's structure and ground state.", "Another structure of this formula, a measured one (COD 9013605) in space group P2_1/c, made of separate As₄Se₄ molecules, lies 30 meV per atom below the crystal.", "The ground state's bands, in r²SCAN+rVV10, touch or overlap only slightly, and that functional can close a real gap."]}, "run_times": {"this_property": ["r²SCAN+rVV10 single point with electric field gradients (12 atoms, 867 k-points): 1.9 min on 4 vCPUs (Intel Xeon).", "r²SCAN+rVV10 single point with electric field gradients on a coarser k-mesh as a check (12 atoms, 441 k-points): 32 s on 4 vCPUs (Intel Xeon).", "r²SCAN+rVV10 single point (12 atoms, 441 k-points): 20 s on 16 vCPUs (AMD EPYC).", "Together these used 15 vCPU-minutes."]}}